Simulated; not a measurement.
{"formula": "NdAlO3", "space_group": "R-3c", "property": "the electronic and static permittivities, Born charges and optical vibrations at Γ", "method": {"name": "the dielectric response, starting from the crystal as relaxed in r²SCAN0", "program": "our DFT code", "run_in": "r²SCAN0", "as_run": ["Our DFT code calculated the response to a field and the vibrations at Γ by perturbation theory in r²SCAN0, for the relaxed crystal."], "by_quantity": ["birefringence: r²SCAN0, of the electrons alone, at long wavelengths; in size", "refractive index: r²SCAN0, of the electrons alone, at long wavelengths"], "in_general": "Perturbation theory gives the electronic permittivity and, except in most magnets, the Born charges. Where it can't take the ground state's functional, another stands in. Harmonic vibrations give the ions' part. Against measurements, r²SCAN's electronic permittivity was typically 5% off (HSE06's 2%), at worst 31% high or 66% low, and the top frequency 3%. Across 120 crystals, r²SCAN's static permittivity was typically 4% off below 20, and 21% above. Our DFT code gives the electrons' response and force constants. A repeat uses VASP. Our own scripts take slopes where runs give only forces or Berry phases, impose symmetry and sum rules, find the modes, and apply Gonze and Lee's formulas.", "caveats": ["Our PAW files hold the 4f electrons of Nd in the core, as those of a trivalent ion, so its 4f moments and levels are left out unless a method treats that shell by name."]}, "notes": ["Our DFT code calculated the response to a field and the vibrations at Γ by perturbation theory in r²SCAN0, for the relaxed crystal."], "structure": {"cell": {"a": 5.303, "c": 12.843}, "sites": [["Nd", "6a", 0, 0, 0.25], ["Al", "6b", 0, 0, 0], ["O", "18e", 0.4531, 0, 0.25]], "relaxed_in": "r²SCAN0", "starting_structure": "a calculated one from the Materials Project"}, "values": {"electronic_permittivity": 3.89, "static_permittivity": 21.7, "refractive_index": 1.972, "birefringence": 0.024, "lowest_optical_vibration_at_Γ_in_cm⁻¹": 59, "highest_vibration_at_Γ_without_the_longitudinal_shift_in_cm⁻¹": 802, "highest_vibration_at_Γ_with_the_longitudinal_shift_in_cm⁻¹": 802}, "notes_on_the_results": {"notes": ["Electronic permittivity ε∞, with the ions held: 3.92 in the plane of a and b and 3.82 along c, with a mean of 3.89. Well below the gap and above the vibrations, the mean gives a refractive index of 1.972, and the birefringence is 0.024, with the lower index for a field along c.", "Born charges in e, as means over directions: Nd +4.16, Al +2.96, O −2.37.", "Static permittivity, with the ions free and the cell held: 18.7 in the plane of a and b and 27.7 along c, with a mean of 21.7. Of the 17.8 that the ions add to the mean, 6.73 comes from the vibration at 206 cm⁻¹ (kinetic energy 53% O, 32% Nd and 16% Al), 6.69 from that at 158 cm⁻¹ (55% O, 33% Nd and 12% Al) and 2.87 from that at 454 cm⁻¹ (62% Al and 38% O). The polar vibrations' mean frequency, weighted by what each adds and taken over inverse squares, is 200 cm⁻¹.", "Optical vibrations at Γ, without the longitudinal shift, run from 59 to 802 cm⁻¹, and number 27. The lowest one's kinetic energy is 86% O and 14% Nd, and the highest one's 100% O. With the field that a long polar wave brings, the polar vibrations reach 781 cm⁻¹ at most, so the highest frequency is still the 802 of one that isn't polar."]}, "run_times": {"this_calculation": ["Our DFT code, r²SCAN0 DFPT Γ-point phonons with their ground state (10 atoms, 108 k-points): 4.6 min on 16 vCPUs (AMD EPYC).", "Our DFT code, r²SCAN0 single point (10 atoms, 3×3×3 k-mesh): 16 s on 16 vCPUs (AMD EPYC).", "Our DFT code, r²SCAN0 DFPT permittivity and Born charges with their ground state, 2 runs (10 atoms): 63 s (3×3×3 k-mesh) and 2.1 min (108 k-points) on 16 vCPUs (AMD EPYC).", "Together these used 2.2 vCPU-hours."]}}